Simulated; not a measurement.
{"formula": "Cs2KFeF6", "space_group": "Fm-3m", "property": "lattice thermal conductivity", "of": {"temperature_K": 600}, "method": {"name": "the phonons' Boltzmann equation with three-phonon, four-phonon and isotope scattering but none by spins, and wave-like tunnelling between branches, on forces from r²SCAN+U", "program": "The DFT code, phono3py 4.13 and FourPhonon 1.3, with our own scripts for the force constants", "known_error": "In our tests near 300 K, some in PBEsol, crystals that were too anharmonic for this method or had imaginary modes came out at 0.3 to 4 times the measured value."}, "notes": ["The crystal is taken as perfectly ordered, and any mixing of its elements on one kind of site, as in a solid solution, would usually lower the conductivity, and greatly if their masses differ widely.", "The forces are those of the ferromagnetic state that was calculated, at 0 K. Heat that the spins carry is left out, and so is their scattering of phonons. That scattering would lower the lattice's part, above all where the spins are disordered. In our test at 300 K, MnF₂, MnO and MnTe, and NiO and Fe₂O₃ with a U, came out at 0.7 to 1.4 times their measured conductivities, but Cr₂O₃ at 3.4 times.", "Wavevectors q are in the reciprocal axes of the conventional cell.", "The remaining notes are on the crystal's structure and ground state.", "In our tests on five chlorides and bromides, the gap in r²SCAN with a U was up to 1.5 eV too narrow. We have tested no fluoride, whose gap may be several eV too narrow.", "r²SCAN+U can choose the wrong magnetic order, or give one to a crystal that really has none."], "caution": "Some of these results are doubtful; see the notes after them.", "structure": {"cell": {"a": 9.044}, "sites": [["Cs", "8c", 0.25, 0.25, 0.25], ["K", "4a", 0, 0, 0], ["Fe", "4b", 0.5, 0.5, 0.5], ["F", "24e", 0.2844, 0, 0]], "relaxed_in": "r²SCAN+U (U = 2.5 eV on Fe)", "starting_structure": "a calculated one from the Materials Project"}, "values": {"conductivity_W_per_m_K": null}, "ground_state": {"method": "r²SCAN+U", "program": "dft", "energy_above_hull_meV_per_atom": 0, "magnetic_order": "ferromagnetic", "kind_of_order_is_decided_in_this_method": false}, "notes_on_the_results": {"notes": ["The conductivity isn't settled, since in displacements as large as thermal motion's at 600 K the cubic forces are 35.1% of the harmonic ones, and we trust force constants of the lattice at rest only up to 30%. The fitted force constants give no imaginary phonon.", "Its phonons' widths are on average 28.1% of their frequencies, counting none as over 100%, where we trust this perturbation theory only up to 8%. Without four-phonon scattering, whose calculated rates are unsure once they are so high, the mean width would be 5.4%. The solution itself came to 0.70 W/(m K), as a mean over directions. That and the figures below may be far off, and count as no values. In our tests, crystals that were too anharmonic mostly came out at 0.4 to 0.9 times their measured conductivities, but CuI at 4 times. The force constants were fitted to the forces in 52 randomly displaced supercells, with Born charges found by perturbation theory with PBEsol+U, on the crystal as relaxed in that, with a U of 3.5 eV on Fe.", "The heat capacity is 2.18 MJ/(m³ K). In displacements as large as classical thermal motion's, the cubic forces are 35% of the harmonic ones. The strongest bonds set that figure, which says little of a loosely held atom. Over all the modes, most of which carry little heat, the phonons' widths are on average 28.1% of their frequencies, and would be 5.4% without four-phonon scattering. Four-phonon collisions make 34% of the scattering of those that carry the heat.", "Half of the heat is carried by phonons below 35 cm⁻¹, and nine tenths below 166, in a spectrum that reaches 513 and whose widest gap runs from 297 to 367. Half is carried by free paths of over 7.5 nm, in modes that hold 0.71% of the heat capacity. Half is carried by phonons that are faster than 1.9 km/s, and half by those that live longer than 3.0 ps. These medians follow whichever modes still carry the heat, so more scattering can raise them.", "By frequency, in steps of 50 cm⁻¹ from zero, the shares of the heat are 75, 10, 4, 2, 1 and 4%, with 3% above 300. By branch, counted from the lowest at each wavevector, the first 6 carry 25, 26, 30, 1, 0 and 2%, and the other 24 together 17%.", "These are the 8 modes with the largest shares of the heat on this mesh of 729 wavevectors, each with its number of equivalent wavevectors, its frequency, speed and lifetime, and their joint share: branch 3 at q = (1/9, 1/9, 1/9), ×8, 26 cm⁻¹, 3.5 km/s, 7.3 ps, 10.2%; branch 3 at q = (2/9, 0, 0), ×6, 33 cm⁻¹, 3.5 km/s, 7.0 ps, 6.9%; branch 1 at q = (1/9, 1/9, 1/9), ×8, 16 cm⁻¹, 2.2 km/s, 10 ps, 5.5%; branch 2 at q = (1/9, 1/9, 1/9), ×8, 16 cm⁻¹, 2.2 km/s, 10 ps, 5.5%; branch 3 at q = (1/3, 1/9, 1/9), ×24, 48 cm⁻¹, 2.7 km/s, 3.1 ps, 5.3%; branch 2 at q = (1/3, 1/9, 1/9), ×24, 28 cm⁻¹, 2.0 km/s, 4.1 ps, 3.9%; branch 3 at q = (2/9, 2/9, 0), ×12, 42 cm⁻¹, 3.0 km/s, 3.0 ps, 3.6%; branch 1 at q = (1/3, 1/9, 1/9), ×24, 27 cm⁻¹, 1.9 km/s, 4.0 ps, 3.4%. The modes nearest Γ also stand for the longer waves that the mesh misses, so their shares, and those of the lowest frequencies, depend on the mesh. The four-phonon rates are sampled at random, so the lifetime and share of a mode that is scattered mostly that way can be far off.", "It would be 51% higher without four-phonon scattering, the same with one isotope of each element, and the same by relaxation times, which treat every collision as resisting the flow. Tunnelling between modes gives 43% of it, or 0.30 W/(m K), which is left out of the shares of the heat above. Our own correction for the longest sound waves, which phono3py's mesh samples poorly, gives 9% of the conductivity. In grains of 100 nm, whose walls scatter every phonon, it is 0.66 W/(m K), or 94% as much. That includes 0.30 W/(m K) of tunnelling, which was calculated again with the walls' scattering added to the modes' widths. Of the heat in those grains, tunnelling aside, half is carried below 39 cm⁻¹ and nine tenths below 179, and the lowest three branches carry 78%. Tunnelling isn't calculated again for the mean values without four-phonon scattering and with one isotope of each element, but is held at 0.30 W/(m K).", "By the fitted force constants, the lowest optical mode at Γ is 66 cm⁻¹, with 100% of its kinetic energy on Cs; and the lowest mode of the waves that double the cell, at L, is 52 cm⁻¹, moving the atoms mostly across the wavevector, with 87% of its kinetic energy on Cs. A mode can be low because its atoms are heavy, so these shares needn't show which atom is held most loosely.", "At 600 K its phonons are strongly damped. Heat then also shifts their frequencies, which is left out, and can change the value by a third or more.", "A separate calculation of its harmonic spectrum, by frozen waves, found no imaginary mode at its own wavevectors.", "The remaining notes are on the crystal's structure and ground state.", "The magnetic order is undecided, since the lowest states are too close to rank with confidence.", "The gap depends on the order: in r²SCAN+U and on the same k-points, another state, with opposed spins and no net moment, has a gap that is 0.09 eV wider."]}, "run_times": {"this_property": ["Drawing of randomly displaced supercells: 1 s on 4 vCPUs (AMD EPYC).", "r²SCAN+U single point, 40 runs (spin-polarised): from 10 s (50 atoms, 4 k-points) to 19 s (50 atoms, 2×2×2 k-mesh) on 16 vCPUs (AMD EPYC), summing to 8.3 min.", "r²SCAN+U single point, 16 runs (spin-polarised): from 22 s to 45 s (both of those: 30 atoms, 2×2×2 k-mesh) on 4 vCPUs, summing to 7.6 min.", "PBEsol+U single point, 2 runs (10 atoms, spin-polarised): 7 s (4×4×4 k-mesh) and 8 s (6×6×6 k-mesh) on 4 vCPUs (AMD EPYC).", "PBEsol+U relaxation (10 atoms, 4×4×4 k-mesh, spin-polarised, 5 steps): 11 s on 4 vCPUs (AMD EPYC).", "PBEsol+U single point with band energies, 3 runs (10 atoms, 6×6×6 k-mesh, spin-polarised): from 9 s (bands at 11 k-points) to 11 s (bands at 20 k-points) on 4 vCPUs (AMD EPYC), summing to 31 s.", "PBEsol+U DFPT permittivity and Born charges with their ground state (10 atoms, 4×4×4 k-mesh, further k-points of its own for the field's response, spin-polarised): 27 s on 4 vCPUs (AMD EPYC).", "phono3py and FourPhonon, phonon Boltzmann transport with three-phonon scattering and randomly sampled four-phonon processes, after a fit of force constants to given forces (10 atoms, 729 three-phonon q-points): 41 s on 16 vCPUs (AMD EPYC).", "Together these used 3.0 vCPU-hours."]}}